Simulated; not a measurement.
{"formula": "GaAl3N4", "space_group": "P-43m", "property": "point defect", "of": {"defect": "Fe on Ga's site"}, "method": {"name": "HSE06 supercell at one k-point, with the atoms held where r²SCAN left them after a search in PBEsol, and corrected for its size", "program": "VASP 6.6.1, with our DFT code for the band gap and the permittivities, and pydefect 0.10.1 for the correction", "known_error": "Twelve levels of V to Ni in five semiconductors, none an oxide or halide, lay 0.2 eV too near the valence band on average and up to 0.75."}, "notes": ["Where Fe has a partly filled d or f shell, its levels are less sure, since its structures and spins are r²SCAN's, and a hybrid too can misplace such a shell.", "Only the nearest neighbours are listed, so longer bonds may be left out.", "The remaining notes are on the crystal's structure and ground state.", "The gap in r²SCAN is typically 20 to 30% too narrow, by our tests."], "caution": "Some of these results are doubtful; see the notes after them.", "values": {"host_band_gap_eV": 4.63, "stable_charges": [1, 0, -1], "transition_levels": [{"charges": "+1/0", "above_valence_band_eV": 0.34, "below_conduction_band_eV": 4.29}, {"charges": "0/-1", "above_valence_band_eV": 3.34, "below_conduction_band_eV": 1.29}]}, "structure": {"cell": {"a": 4.401}, "sites": [["Ga", "1a", 0, 0, 0], ["Al", "3c", 0, 0.5, 0.5], ["N", "4e", 0.2555, 0.2555, 0.2555]], "relaxed_in": "r²SCAN", "starting_structure": "a calculated one from the Open Quantum Materials Database"}, "ground_state": {"method": "r²SCAN", "program": "our DFT code", "energy_above_hull_meV_per_atom": 20, "magnetic_order": "none"}, "notes_on_the_results": {"notes": ["Charges from +3 to −3 were calculated, in a supercell of 72 atoms whose images lie 9.8 Å apart. There, at one mean-value k-point, away from Γ, VASP relaxed 31 defect structures with PBEsol, and then, with r²SCAN, the best at each charge that the defect held. A relaxation stops, often at its first step in the second functional, once it is predicted to gain under 4 meV more in the first or 8 meV in the second, and that gain is counted. One that runs out of steps may have up to 50 meV left. The size correction (after Kumagai and Oba) uses a static permittivity of 8.4.", "VASP then ran HSE06 on five of the defect's structures and on the perfect cell, with the atoms held. Those are the states that were stable in r²SCAN or might become so, and the hybrid hasn't tested any other charge. The valence-band top is the perfect cell's highest level, moved by r²SCAN's step from its k-point to the true top, and the gap of 4.6 eV is HSE06's by our DFT code.", "As the Fermi level rises through the gap, the defect's charge goes from +1 to 0, then −1. (+1/0) lies 0.34 eV above the valence-band top and 4.29 eV below the conduction-band bottom. (0/−1) lies 3.34 eV above the valence-band top and 1.29 eV below the conduction-band bottom.", "Counting from the valence-band top, the study from r²SCAN's energies, in the same gap, has (+2/+1) at 0.38 eV; (+1/0) at 0.93 eV; (0/−1) at 3.73 eV.", "At a charge of −1, with four unpaired electrons and 95% of the atoms' spin on one Fe, it has 4 N at 2.02 to 2.04 Å, where Ga had 4 N at 1.95 Å. At a charge of 0, with five unpaired electrons and 88% of the atoms' spin on one Fe, it has 4 N at 1.97 Å, where Ga had 4 N at 1.95 Å. At a charge of +1, with four unpaired electrons and 93% of the atoms' spin on one Fe, it has 4 N at 1.91 Å, where Ga had 4 N at 1.95 Å.", "HSE06 often makes so wide a gap too narrow, by a few tenths of an eV or, in the widest, by over 2 eV, so levels may lie further from one edge or both than is given, and one just inside the true gap may be missed.", "The remaining notes are on the crystal's structure and ground state.", "Another structure of this formula, one from Alexandria in space group Pmn2_1, lies 18 meV per atom below the crystal."]}, "run_times": {"this_property": ["Our DFT code, r²SCAN single point (8 atoms, 5×5×5 k-mesh): 5 s on 4 vCPUs (AMD EPYC).", "Our DFT code, HSE06 single point with band energies (8 atoms, 54 k-points, bands at 1 k-point): 8 s on 16 vCPUs (AMD EPYC).", "Our DFT code, r²SCAN single point with band energies (8 atoms, 256 k-points, bands at 4 k-points): 6 s on 4 vCPUs (AMD EPYC).", "Our DFT code, r²SCAN DFPT Γ-point phonons, permittivity and Born charges with their ground state (8 atoms, 5×5×5 k-mesh, further k-points of its own for the field's response): 20 s on 4 vCPUs (AMD EPYC).", "pydefect, finite-size charge corrections, 38 runs: 2 to 4 s each on 4 vCPUs, summing to 1.8 min.", "Its runs, timed or not, include those on the perfect crystal, and the semilocal search for the defect's structures."]}}